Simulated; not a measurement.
{"formula": "BaBiCr2O8", "space_group": "C2/m", "property": "magnetic moments under pressure", "method": {"name": "r²SCAN+U (U = 1 eV on Cr), from cells of slightly less and more volume with the shape and atoms relaxed, at 0 K", "program": "dft", "known_error": "In our tests of r²SCAN on three strongly magnetic metals, the net moment's fall with pressure was within 12% of the measured one in two of them, but three times too small in YFe₂, and in 29 crystals whose d ln m/d ln V was 1 or more, another meta-GGA found no magnetic order in half, and typically differed by a factor of two in the rest."}, "notes": ["The values leave out spin–orbit coupling.", "The remaining notes are on the crystal's structure and ground state.", "r²SCAN+U can choose the wrong magnetic order, or give one to a crystal that really has none."], "caution": "Some of these results are doubtful; see the notes after them.", "structure": {"cell": {"a": 9.659, "b": 5.708, "c": 7.728, "beta": 91.35}, "sites": [["Ba", "2a", 0, 0, 0], ["Bi", "2c", 0, 0, 0.5], ["Cr", "4i", 0.3354, 0, 0.2235], ["O", "4i", 0.1749, 0, 0.3031], ["O", "4i", 0.3191, 0, 0.014], ["O", "8j", 0.0779, 0.259, 0.7128]], "relaxed_in": "r²SCAN+U (U = 1 eV on Cr)", "starting_structure": "a calculated one from the Alexandria database"}, "values": {"log_moment_slope_with_log_volume": 0.15, "hydrostatic_bulk_modulus_GPa": 59.9}, "ground_state": {"method": "r²SCAN+U", "program": "dft", "energy_above_hull_meV_per_atom": 122, "magnetic_order": "ferromagnetic", "kind_of_order_is_decided_in_this_method": false}, "notes_on_the_results": {"notes": ["With 2% less and more volume (steps of 0.02 in ln V), and the shape and atoms relaxed, in the same magnetic order, the pressure changes by +1.26 and −1.13 GPa, which is a bulk modulus of 59.9 GPa. Each 1% of volume changes a by 0.34%, b by 0.29% and c by 0.38%, and the angles too.", "The integral of the spin density's size, which is 0.12 μB per atom, changes by −0.30% when squeezed and by +0.31% when stretched, so d ln m/d ln V is 0.15. The net moment doesn't change.", "Its elastic constants didn't settle whether the structure is mechanically stable, and these results are for it with its symmetry kept.", "The remaining notes are on the crystal's structure and ground state.", "The crystal's relaxation began in space group P-3m1 with 12 atoms in the primitive cell, and didn't keep that symmetry.", "The magnetic order is undecided, since the lowest states are too close to rank with confidence.", "The ground state's Fermi level lies about 0.3 eV above a gap of about 1.9 eV, with 1 electron between them for every 12 atoms.", "The crystal comes out as a metal with its U, which suits insulators: a U favours moments, and an order of charges or orbitals that would open a gap can be missed.", "Spin–orbit coupling takes the ground state's density of states at the Fermi level from 0.29 to 0.20 per eV per atom."]}, "run_times": {"this_property": ["r²SCAN+U relaxation in a fixed cell, 9 runs (12 atoms, 400 k-points, spin-polarised): from 29 s to 99 s (both of those: 5 steps) on 16 vCPUs, summing to 8.6 min."]}}